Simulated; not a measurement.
{"formula": "Ag2CdSiS4", "space_group": "Pmn2_1", "property": "point defect", "of": {"defect": "S vacancy", "site": ["S", "2a", 0, 0.3945, 0.8677]}, "method": {"name": "r²SCAN supercell at one k-point, searched from several starting structures in PBEsol, corrected for its size, and set against HSE06's band edges", "program": "VASP 6.6.1, with our DFT code for the band edges and the permittivity, and pydefect 0.10.1 for the correction", "known_error": "Seven anion vacancies' levels were 0.6 eV from measured ones on average; formation energies were 0.5 eV off for Schottky and Frenkel pairs, nearly all in halides, and a like calculation of neutral oxygen vacancies was 0.8 eV off."}, "notes": ["The remaining notes are on the crystal's structure and ground state.", "r²SCAN puts Cu's and Ag's filled d levels too high, so such a compound's gap is typically 0.6 to 1.1 eV too narrow, and can close."], "caution": "Some of these results are doubtful; see the notes after them.", "values": {"host_band_gap_eV": 2.2, "stable_charges": [2, 0, -1, -2], "transition_levels": [{"charges": "+2/0", "above_valence_band_eV": 0.52, "below_conduction_band_eV": 1.68}, {"charges": "0/-1", "above_valence_band_eV": 1.82, "below_conduction_band_eV": 0.38}, {"charges": "-1/-2", "above_valence_band_eV": 2.12, "below_conduction_band_eV": 0.08}], "formation_energy_with_fermi_level_at_valence_band_top_eV": {"+2": 0.74, "+1": 1.81, "0": 1.78, "-1": 3.6, "-2": 5.72}, "formation_energy_with_fermi_level_in_mid_gap_eV": 1.78, "growth_for_these_energies": {"favours_the_defect": "most", "chemical_potentials_from_elements_at_0_K_eV": {"S": -0.67}, "in_equilibrium_with": ["elemental Ag", "solid SiS₂ from the Materials Project", "solid Cd₂SiS₄ from Alexandria"]}, "opposite_growth": {"chemical_potentials_from_elements_at_0_K_eV": {"S": 0.0}, "in_equilibrium_with": ["elemental S"], "adds_to_formation_energy_eV": 0.67}, "unpaired_electrons": {"+2": 0, "0": 0, "-1": 1, "-2": 0}, "capture_of_a_carrier": {"charge_before": -1, "captures": "hole", "zero_phonon_line_eV": 1.82, "relaxation_energy_eV": 0.32, "mean_phonon_energy_meV": 28, "huang_rhys_factor": null, "classical_barrier_to_nonradiative_capture_eV": 1.77, "emission_peak_if_radiative_eV": 1.5, "emission_width_at_300_K_eV": 0.32}}, "structure": {"cell": {"a": 7.649, "b": 7.043, "c": 6.607}, "sites": [["Ag", "4b", 0.2397, 0.1732, 0], ["Cd", "2a", 0, 0.3631, 0.4813], ["Si", "2a", 0, 0.6766, 0.9833], ["S", "2a", 0, 0.3945, 0.8677], ["S", "2a", 0, 0.6814, 0.3056], ["S", "4b", 0.2263, 0.828, 0.8799]], "relaxed_in": "r²SCAN", "starting_structure": "a calculated one from the Materials Cloud three-dimensional crystals database, as copied in the data set Massive Atomic Diversity"}, "ground_state": {"method": "r²SCAN", "program": "our DFT code", "energy_above_hull_meV_per_atom": 0, "magnetic_order": "none"}, "notes_on_the_results": {"notes": ["Charges from +2 to −2 were calculated, in a supercell of 48 atoms whose images lie 9.7 Å apart. There, at one mean-value k-point, away from Γ, VASP relaxed 16 defect structures with PBEsol, and then, with r²SCAN, the best at each charge that the defect held. A relaxation stops, often at its first step in the second functional, once it is predicted to gain under 4 meV more in the first or 8 meV in the second, and that gain is counted. One that runs out of steps may have up to 50 meV left. The size correction (after Kumagai and Oba) uses a static permittivity of 8.1 to 9.3 by axis. Of three sites it is on the one that is lowest at a charge of +2, by 0.04 and 0.21 eV in PBEsol. Its other charges were started only there, and on another site its levels may differ.", "Aligned by the mean electrostatic potential, HSE06's valence-band top lies 0.50 eV below r²SCAN's, and its conduction-band bottom 0.20 eV above r²SCAN's, whose gap is 1.51 eV with the supercell's settings. Unless it is said below, a deep level stays put while those edges move, so its depth changes by that edge's shift.", "The level (+2/0) takes more than one electron at once (negative U), and there the charge +1 lies 0.55 eV higher.", "At a charge of +2, its nearest Si (at first 2.13 Å away) moves about 0.8 Å outwards, its 2 nearest Ag (at first 2.56 Å away) move about 0.75 Å outwards, and its nearest Cd (at first 2.56 Å away) moves about 0.8 Å outwards. At a charge of 0, one Ag atom nearby moves 1.6 Å towards the site, and then has 1 S at 2.48 Å, 1 Si at 2.60 Å, 1 Ag at 2.66 Å and 1 Cd at 3.00 Å, while one other Ag atom moves 1.6 Å towards the site. At a charge of −1, with one unpaired electron and 59% of the atoms' spin on one Cd, one Si and two Ag, one Ag atom nearby moves 1.4 Å towards the site, and then has 1 S at 2.50 Å, 1 Ag at 2.62 Å, 1 Si at 2.63 Å and 1 Cd at 2.86 Å, while one other Ag atom moves 1.3 Å towards the site. At a charge of −2, one Ag atom nearby moves 1.5 Å towards the site, and then has 1 Si at 2.44 Å, 1 S at 2.66 Å, 1 Cd at 2.72 Å and 1 Ag at 2.76 Å.", "At a charge of −1 the defect can capture a hole from the valence-band top, which frees 1.82 eV. The atoms then move, by 6.8 amu^½ Å in mass-weighted distance, and give 0.32 eV to phonons, so the emission peaks at 1.50 eV. Of that relaxation, 0.10 eV is the correction for the cell's size, mostly for the ions' polarisation beyond it. The motion and its forces are only those within the cell. By the forces that set off that motion, the phonons' mean energy is 28 meV, and so the Huang–Rhys factor is 11. That makes the band 0.22 eV wide at half its height in the cold, and 0.32 eV at 300 K. The two states' parabolas cross 1.8 eV up, which is the classical barrier to capture without light. Any error in HSE06's gap passes into these energies. Stiff modes rule the phonons' mean energy, and far softer ones the atoms' motion, so that Huang–Rhys factor can't be trusted. In our tests in GaN, this method's emission peaks were 0.15 to 0.9 eV too low.", "That near the conduction-band bottom, and at so high a charge, (−1/−2) may not lie in the gap at all, given the error of the correction for the cell's size.", "The level (−1/−2) lies inside r²SCAN's own conduction band, and would leave the gap if it moved with that edge to HSE06's. Only the nearest neighbours are listed, so longer bonds may be left out."]}, "run_times": {"this_property": ["Our DFT code, r²SCAN single point (16 atoms, 36 k-points): 16 s on 4 vCPUs (AMD EPYC).", "Our DFT code, HSE06 single point (16 atoms, 36 k-points): 73 s on 16 vCPUs (AMD EPYC).", "Our DFT code, r²SCAN single point with band energies (16 atoms, 54 k-points, bands at 4 k-points): 20 s on 4 vCPUs (AMD EPYC).", "Our DFT code, r²SCAN DFPT Γ-point phonons, permittivity and Born charges with their ground state (16 atoms, 48 k-points, further k-points of its own for the field's response): 98 s on 16 vCPUs (AMD EPYC).", "pydefect, finite-size charge corrections, 18 runs: 2 to 4 s each on 4 vCPUs, summing to 39 s.", "Its runs, timed or not, include those on the perfect crystal, and any on an element, but not those behind its hull of competing phases."]}}